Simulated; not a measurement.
{"formula": "Hf3CSb", "space_group": "Cmcm", "property": "plasma frequency and Fermi velocity", "method": {"name": "r²SCAN", "program": "The DFT code and BoltzTraP2 26.3.1", "known_error": "In our tests on 28 metals, its plasma frequencies missed the measured ones by 13% in the median and were mostly too high, most of all in the magnets Fe and FeSn, at 1.7 and 2.6 times the measured."}, "notes": ["BoltzTraP2 interpolated the bands from 551 irreducible k-points. The sums over the Fermi surface are at 300 K, without spin–orbit coupling. The plasma frequency is Drude's, unscreened. All electrons are taken to have one mean free path λ, which isn't calculated. Correlations that make electrons heavier are left out."], "values": {"plasma_frequency_eV": 3.41, "rms_fermi_velocity_1e5_m_per_s": 4.54, "resistivity_times_mean_free_path_1e-16_ohm_m2": 20.1, "lowest_plasma_frequency_eV": 2.52, "highest_plasma_frequency_eV": 4.32, "resistivity_times_mean_free_path_along_best_axis_1e-16_ohm_m2": 13.1, "resistivity_times_mean_free_path_along_worst_axis_1e-16_ohm_m2": 35.1}, "structure": {"cell": {"a": 3.525, "b": 11.49, "c": 8.88}, "sites": [["Hf", "4c", 0, 0.046, 0.25], ["Hf", "8f", 0, 0.3751, 0.0488], ["C", "4a", 0, 0, 0], ["Sb", "4c", 0, 0.7459, 0.25]], "relaxed_in": "r²SCAN", "starting_structure": "a calculated one from the Alexandria database"}, "ground_state": {"method": "r²SCAN", "program": "dft", "energy_above_hull_meV_per_atom": 0, "magnetic_order": "none"}, "notes_on_the_results": {"notes": ["The plasma frequency is 4.32 eV along a, 3.13 along c and 2.52 along b, with a root mean square of 3.41. On their own k-mesh, these sums have 0.39 states per eV and atom at the Fermi level.", "The resistivity times λ is 13.1 × 10⁻¹⁶ Ω m² along a, 22.5 along c and 35.1 along b, with a harmonic mean of 20.1."]}, "run_times": {"this_property": ["r²SCAN single point with band energies, 5 runs (10 atoms, 288 k-points): from 14 s (bands at 88 k-points) to 25 s (bands at 320 k-points) on 16 vCPUs (AMD EPYC), summing to 97 s.", "BoltzTraP2, band interpolation and Boltzmann transport, 3 runs (10 atoms, 7 bands): from 3 s (88 irreducible k-points) to 3 s (551 irreducible k-points) on 4 vCPUs (Intel Xeon), summing to 9 s.", "Together these used 26 vCPU-minutes."]}}